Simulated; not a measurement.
{"material": "amorphous Hf₄₇Ta₃₃Si₂₀ oxide", "family": "amorphous high-κ oxides", "design": {"base": "Hf", "second": "Ta", "second_percent": 33, "third": "Si", "third_percent": 20, "fourth": null, "fourth_percent": 0, "nitrogen": 0}, "nominal_atomic_percent": {"Hf": 14.85, "O": 68.4, "Si": 6.32, "Ta": 10.43}, "method": "One cell of this glass, which learned potentials quenched from the melt and DFT then relaxed. One cell's values scatter about the glass's. Springs kept the hot anions from pairing. So fast a quench leaves more disorder than a real glass has, and the composition may really crystallise or unmix. VASP then calculated the cells in r²SCAN+rVV10 at one k-point, without spin. A cell counts as relaxed if no force is over 0.15 eV/Å. A learned potential proposes how the ions follow a strain or a field, and directions in which it slides are pinned. That can leave one cell's modulus a fifth too high. The moduli are Voigt's averages, an upper bound. Neighbours are counted within 1.32 times the cation's usual distance to its three nearest anions, and their means are over the cations. The mean bond length averages each kind of bond's median. The formation energy is from the elements' crystals and molecules, whose runs had their own cutoff and k-meshes, with no correction. The electrons' responses are plain r²SCAN's. The spectrum is of independent electrons on a finer mesh, with the empty bands raised by HSE06's shift. Tauc's line is fitted where α is 30,000 to 200,000 per cm, and no gap is given where it ends well below the cells' lowest transitions. The index is at 633 nm, from ε∞ in a finite field, with that spectrum's dispersion.", "check_against_measurements": {"summary": "Against measurements on dense films and bulk glasses of oxides and oxynitrides, this method's mean error, and its root-mean-square error in a change, were: density 1% low and 5% (45 cases); Young's modulus 18% low and 21% (29 cases); index 1% high and 3% (34 cases); dielectric constant κ 3% low and 37% (76 cases); Tauc gap 13% low and 23% (31 cases, and 1 with no value). Over amorphous materials of all sorts, they were 1% high and 2% for 50 bond lengths, and 1% high and 13% for 53 coordination numbers. No formation energy or thermal conductivity was compared.", "properties": {"density": {"bar": "met", "least_change_taken_as_resolved": "12%"}, "Young's modulus": {"bar": "missed, with an error in a change of 21% (23% among films), against a bar of 11% and 64% for predicting no change", "least_change_taken_as_resolved": "26%"}, "refractive index": {"bar": "missed, with an error in a change of 4.1% among films, against a bar of 3.5% and 19% for predicting no change", "least_change_taken_as_resolved": "7%"}, "dielectric constant κ": {"bar": "missed, with an error in a change of 37% (45% among films), against a bar of 15% and 90% for predicting no change", "least_change_taken_as_resolved": "57%"}, "Tauc gap": {"bar": "missed, with an error in a change of 23%, against a bar of 9% and 39% for predicting no change", "least_change_taken_as_resolved": "26%"}, "mean bond length": {"bar": "missed, with an error in a change of 2.7% among films, against a bar of 2% and 22% for predicting no change", "least_change_taken_as_resolved": "4%"}, "mean coordination number": {"bar": "missed, with an error in a change of 13% (15% among films), against a bar of 10% and 69% for predicting no change", "least_change_taken_as_resolved": "17%"}}}, "atoms_in_the_cell": {"Hf": 14, "O": 67, "Si": 7, "Ta": 10}, "density_g_per_cm3": 7.142, "youngs_modulus_gpa": 109.828, "mean_coordination": 5.645, "mean_bond_length_angstrom": 1.985, "formation_energy_ev_per_atom": -3.26, "static_dielectric_constant": 14.722, "refractive_index": 1.956, "tauc_gap_ev": 4.927, "bulk_modulus_gpa": 81.386, "shear_modulus_gpa": 43.067, "electronic_dielectric_constant": 3.705, "hse06_gap_between_levels_at_gamma_ev": 4.284, "failures": [], "structure_from_the_learned_potential": {"cubic_cell_side_angstrom": 10.926, "positions_angstrom": {"Hf": [[3.931, 8.442, 8.893], [0.1, 1.728, 10.748], [9.552, 0.275, 8.211], [5.765, 2.44, 4.369], [10.282, 3.017, 5.394], [7.789, 5.433, 6.335], [3.555, 5.456, 3.22], [4.03, 7.518, 5.876], [6.244, 8.89, 0.957], [6.371, 10.553, 8.489], [0.701, 3.985, 2.55], [6.779, 5.57, 2.814], [2.668, 0.643, 9.192], [1.008, 9.089, 6.231]], "O": [[7.195, 7.505, 10.711], [1.117, 2.532, 4.272], [9.783, 7.059, 9.547], [1.464, 6.763, 9.869], [9.977, 0.988, 4.328], [7.262, 1.072, 4.487], [5.494, 4.284, 3.656], [0.267, 2.15, 1.769], [4.27, 2.948, 5.811], [5.313, 3.581, 8.132], [7.992, 7.039, 7.428], [2.465, 9.391, 10.091], [6.009, 8.575, 8.601], [2.726, 3.838, 2.731], [2.631, 4.214, 7.909], [9.528, 4.706, 6.036], [5.339, 1.584, 2.549], [7.632, 10.522, 6.855], [4.578, 7.561, 10.731], [7.524, 6.452, 4.518], [1.188, 2.913, 9.582], [1.577, 6.25, 3.259], [1.494, 10.709, 4.961], [0.489, 0.511, 8.869], [5.64, 8.73, 5.742], [10.069, 4.043, 3.651], [0.186, 5.109, 8.377], [2.857, 6.088, 1.048], [5.7, 5.673, 6.383], [9.452, 3.1, 10.442], [2.965, 9.009, 2.696], [7.941, 4.442, 1.682], [7.036, 3.384, 5.732], [2.883, 1.07, 7.23], [0.552, 2.937, 6.971], [0.464, 7.693, 7.558], [6.885, 7.503, 2.318], [4.288, 10.227, 1.04], [0.386, 5.285, 0.991], [5.138, 5.609, 1.586], [7.862, 1.467, 1.253], [8.535, 9.576, 8.944], [3.874, 2.127, 9.836], [5.613, 1.2, 7.15], [1.12, 7.977, 1.205], [8.045, 9.714, 1.464], [4.28, 4.878, 10.119], [3.306, 5.48, 5.322], [10.21, 10.281, 6.562], [8.185, 9.275, 4.423], [7.827, 4.2, 8.136], [2.96, 8.945, 7.164], [6.715, 10.571, 10.575], [8.958, 1.813, 6.714], [4.386, 10.476, 8.911], [1.81, 0.638, 0.203], [4.918, 7.034, 3.971], [0.653, 10.089, 2.299], [2.371, 8.087, 4.94], [7.693, 1.32, 8.863], [2.643, 0.685, 2.597], [4.425, 0.698, 4.859], [5.771, 9.597, 3.029], [3.861, 6.622, 7.75], [6.213, 3.229, 10.505], [10.892, 8.443, 4.56], [9.498, 0.327, 10.582]], "Si": [[0.241, 6.664, 8.763], [4.805, 3.402, 9.687], [1.333, 6.482, 0.536], [4.295, 6.048, 0.287], [4.157, 1.378, 6.363], [8.12, 0.026, 0.475], [1.093, 3.782, 8.206]], "Ta": [[4.39, 0.061, 2.869], [8.091, 7.792, 9.112], [7.233, 2.631, 7.502], [7.876, 3.115, 0.412], [4.132, 4.762, 6.896], [6.593, 8.236, 4.213], [8.549, 10.904, 5.262], [0.871, 0.789, 3.578], [1.288, 8.128, 3.311], [2.236, 9.863, 1.035]]}}, "structure_relaxed_by_dft": {"cubic_cell_side_angstrom": 10.904, "positions_angstrom": {"Hf": [[3.903, 8.433, 8.879], [0.117, 1.718, 10.754], [9.538, 0.298, 8.21], [5.765, 2.45, 4.348], [10.242, 3.017, 5.395], [7.772, 5.446, 6.307], [3.593, 5.421, 3.208], [4.031, 7.496, 5.865], [6.221, 8.862, 0.941], [6.346, 10.55, 8.486], [0.722, 4.009, 2.591], [6.824, 5.555, 2.757], [2.651, 0.659, 9.177], [1.003, 9.07, 6.223]], "O": [[7.172, 7.466, 10.685], [1.114, 2.558, 4.286], [9.753, 7.052, 9.521], [1.464, 6.751, 9.853], [9.959, 0.988, 4.318], [7.248, 1.082, 4.493], [5.529, 4.298, 3.638], [0.277, 2.158, 1.791], [4.272, 2.949, 5.786], [5.299, 3.576, 8.103], [7.993, 7.066, 7.374], [2.437, 9.362, 10.077], [5.996, 8.561, 8.591], [2.757, 3.804, 2.707], [2.614, 4.198, 7.874], [9.525, 4.719, 6.052], [5.338, 1.601, 2.535], [7.6, 10.519, 6.859], [4.568, 7.557, 10.717], [7.512, 6.431, 4.479], [1.245, 2.854, 9.565], [1.557, 6.183, 3.261], [1.485, 10.677, 4.942], [0.499, 0.497, 8.869], [5.613, 8.735, 5.727], [10.017, 4.036, 3.65], [0.179, 5.068, 8.407], [2.861, 6.081, 1.059], [5.672, 5.733, 6.376], [9.479, 3.067, 10.35], [2.929, 8.989, 2.714], [7.988, 4.429, 1.631], [7.034, 3.409, 5.71], [2.858, 1.076, 7.209], [0.516, 2.889, 6.988], [0.479, 7.644, 7.529], [6.847, 7.489, 2.3], [4.268, 10.188, 1.033], [0.392, 5.242, 0.976], [5.156, 5.582, 1.566], [7.873, 1.479, 1.254], [8.517, 9.575, 8.926], [3.878, 2.126, 9.823], [5.588, 1.208, 7.142], [1.095, 7.943, 1.224], [8.035, 9.673, 1.471], [4.257, 4.879, 10.082], [3.307, 5.446, 5.298], [10.185, 10.267, 6.56], [8.159, 9.251, 4.435], [7.792, 4.222, 8.122], [2.951, 8.947, 7.146], [6.708, 10.559, 10.566], [8.922, 1.809, 6.693], [4.363, 10.457, 8.901], [1.831, 0.64, 0.221], [4.887, 7.029, 3.958], [0.634, 10.086, 2.293], [2.344, 8.033, 4.951], [7.674, 1.341, 8.856], [2.636, 0.688, 2.593], [4.416, 0.688, 4.842], [5.759, 9.583, 3.017], [3.825, 6.615, 7.748], [6.212, 3.234, 10.466], [10.843, 8.412, 4.561], [9.495, 0.315, 10.572]], "Si": [[0.233, 6.636, 8.75], [4.801, 3.401, 9.667], [1.329, 6.456, 0.54], [4.295, 6.036, 0.287], [4.136, 1.379, 6.34], [8.118, 0.021, 0.496], [1.087, 3.746, 8.205]], "Ta": [[4.387, 0.073, 2.86], [8.05, 7.791, 9.078], [7.204, 2.641, 7.482], [7.899, 3.105, 0.354], [4.121, 4.76, 6.89], [6.566, 8.217, 4.197], [8.539, 10.88, 5.273], [0.871, 0.81, 3.561], [1.271, 8.074, 3.323], [2.221, 9.837, 1.041]]}}, "run_times": ["melt and quench on the learned potential PET-MAD-S 1.6 (with VASP's single points, to correct its pressure), 6 runs (98 to 102 atoms): 5,703 to 10,495 s each on 4 vCPUs (AMD EPYC).", "r²SCAN+rVV10 relaxation in VASP, 6 runs (98 to 102 atoms): 268 to 1,080 s each on 16 vCPUs (AMD EPYC, Intel Xeon).", "r²SCAN response to a field in VASP, 4 runs (98 atoms): 1,268 to 2,433 s each on 16 vCPUs (AMD EPYC, Intel Xeon).", "r²SCAN+rVV10 force constants in VASP, 4 runs (98 atoms): 414 to 1,571 s each on 16 vCPUs (AMD EPYC, Intel Xeon).", "r²SCAN+rVV10 elastic constants in VASP, 6 runs (98 to 102 atoms): 882 to 2,108 s each on 16 vCPUs (AMD EPYC, Intel Xeon).", "HSE06 levels in VASP, 4 runs (98 atoms): 120 to 256 s each on 16 vCPUs (AMD EPYC, Intel Xeon).", "r²SCAN optical spectrum in VASP, 4 runs (98 atoms): 551 to 835 s each on 16 vCPUs (AMD EPYC)."]}